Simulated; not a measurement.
{"formula": "La3RuSn", "space_group": "Pm", "property": "plasma frequency and Fermi velocity", "method": {"name": "r²SCAN", "program": "The DFT code and BoltzTraP2 26.3.1", "known_error": "In our tests on 28 metals, its plasma frequencies missed the measured ones by 13% in the median and were mostly too high, most of all in the magnets Fe and FeSn, at 1.7 and 2.6 times the measured."}, "notes": ["BoltzTraP2 interpolated the bands from 528 irreducible k-points. The sums over the Fermi surface are at 300 K, without spin–orbit coupling. The plasma frequency is Drude's, unscreened. All electrons are taken to have one mean free path λ, which isn't calculated. Correlations that make electrons heavier are left out.", "These are the figures of the magnetic order that is given, and can change much with that order."], "caution": "The crystal's structure or ground state is in some doubt; see the notes after the results.", "values": {"plasma_frequency_eV": 1.65, "rms_fermi_velocity_1e5_m_per_s": 2.21, "resistivity_times_mean_free_path_1e-16_ohm_m2": 43.2, "lowest_plasma_frequency_eV": 1.45, "highest_plasma_frequency_eV": 1.76, "resistivity_times_mean_free_path_along_best_axis_1e-16_ohm_m2": 37.9, "resistivity_times_mean_free_path_along_worst_axis_1e-16_ohm_m2": 52.7, "spin_polarisation_of_current_percent": 5}, "structure": {"cell": {"a": 8.479, "b": 4.77, "c": 8.607, "beta": 118.33}, "sites": [["La", "1a", 0, 0, 0], ["La", "1a", 0.1701, 0, 0.5585], ["La", "1a", 0.5582, 0, 0.1509], ["La", "1b", 0.3272, 0.5, 0.3194], ["La", "1b", 0.5923, 0.5, 0.8354], ["La", "1b", 0.8239, 0.5, 0.5861], ["Ru", "1a", 0.4466, 0, 0.4274], ["Ru", "1a", 0.7223, 0, 0.7372], ["Sn", "1b", 0.2411, 0.5, 0.8894], ["Sn", "1b", 0.8992, 0.5, 0.2505]], "relaxed_in": "r²SCAN", "starting_structure": "a calculated one from the Open Quantum Materials Database"}, "ground_state": {"method": "r²SCAN", "program": "dft", "energy_above_hull_meV_per_atom": 26, "magnetic_order": "ferromagnetic", "kind_of_order_is_decided_in_this_method": false}, "notes_on_the_results": {"notes": ["The plasma frequency is 1.76 eV along b, 1.71 at 5° from [101] and 1.45 at 6° from [10−1], with a root mean square of 1.65.", "The resistivity times λ is 37.9 × 10⁻¹⁶ Ω m² along b, 41.4 at 3° from [101] and 52.7 at 4° from [10−1], with a harmonic mean of 43.2.", "The mean plasma frequency is 1.19 eV for the majority spin and 1.14 eV for the minority spin, which add in squares. In these sums the two spins have 0.32 and 0.34 states per eV and atom, with root-mean-square velocities of 2.29 and 2.12 × 10⁵ m/s. With one relaxation time, the current's spin polarisation is 5%, in favour of the majority spin.", "The remaining notes are on the crystal's structure and ground state.", "The crystal lies 26 meV per atom above another structure of this formula, one built by analogy with a form of La₃RhSn, in space group Pnma.", "The magnetic order is undecided, since a rougher run with opposed spins, which are slight within the atomic spheres, ended near or below parallel spins and wasn't followed up. DFT often gives a metal weak moments that the real one lacks, so this one's may not be real."]}, "run_times": {"this_property": ["r²SCAN single point with band energies, 5 runs (10 atoms, 288 k-points, spin-polarised): from 82 s (bands at 78 k-points) to 2.6 min (bands at 528 k-points) on 16 vCPUs (AMD EPYC), summing to 11 min.", "BoltzTraP2, band interpolation and Boltzmann transport, 3 runs (10 atoms): from 3 s (11 bands, 78 irreducible k-points) to 4 s (12 bands, 528 irreducible k-points) on 4 vCPUs, summing to 10 s.", "Together these used 2.8 vCPU-hours."]}}